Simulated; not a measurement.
{"formula": "CaYRh2Ga", "space_group": "Imm2", "property": "surface energy and work function", "of": {"face": "(0 0 1)", "terminations": ["Ca, with Rh2Ga at 1.74 Å beneath it as cut", "Y, with Rh2Ga at 1.66 Å beneath it as cut"]}, "method": {"name": "r²SCAN on a slab", "program": "dft", "known_error": "In our r²SCAN tests, work functions were 0.2 eV too low on average and up to 0.7 (37 faces of 16 crystals), and five elements' mean surface energies within 21% of measurement; compounds' are untested."}, "notes": ["The surface stress is rough: in our test on one face of a metal, it went from 0.8 to 1.9 N/m with the mesh and the thickness.", "The slab's two sides differ, so its energy and stress are their means, and any pair of numbers is in the order of the terminations.", "The slab is bare and stoichiometric. A learned potential (PET-OMat) chose its cut and starting positions, from which r²SCAN relaxed it, with its middle held. A reconstruction may have been missed, and no other thickness was tried."], "structure": {"cell": {"a": 4.026, "b": 5.831, "c": 8.553}, "sites": [["Ca", "2a", 0, 0, 0], ["Y", "2a", 0, 0, 0.3978], ["Rh", "4d", 0, 0.2568, 0.7052], ["Ga", "2b", 0, 0.5, 0.2007]], "relaxed_in": "r²SCAN", "starting_structure": "a calculated one from the Open Quantum Materials Database", "slab": {"atoms": 20, "thickness_A": 17.1, "surface_cell": {"a": 4.03, "b": 5.83, "gamma": 90.0}}}, "values": {"mean_surface_energy_J_per_m2": 1.0, "work_function_eV": [2.24, 2.46], "mean_tensile_surface_stress_averaged_over_directions_N_per_m": 1.8, "outer_atoms_move_out_from_slab_middle_A": [{"Ca": -0.09}, {"Y": -0.24}]}, "ground_state": {"method": "r²SCAN", "program": "dft", "energy_above_hull_meV_per_atom": 16, "magnetic_order": "none"}, "notes_on_the_results": {"notes": ["The cut breaks 17.0 Ca–Y (3.65 Å), 8.5 Ca–Ga (3.26 Å), 8.5 Ca–Rh (2.93 Å), 8.5 Y–Ga (3.28 Å) and 8.5 Y–Rh (3.03 Å) bonds per nm², for the two new faces together."]}, "run_times": {"this_property": ["The learned potential PET-OMat, first guess at the structure, which DFT may not use (5 atoms): 8 s on 4 vCPUs (AMD EPYC).", "The learned potential PET-OMat, screening and relaxations of candidate slabs, 3 runs (at most 112 atoms): from 34 s (1 face) to 1.8 min (12 faces) on 16 vCPUs, summing to 2.9 min.", "r²SCAN relaxation in a fixed cell, 5 runs (cell with vacuum): from 23 s (15 atoms, 81 k-points, 4 steps) to 75 s (40 atoms, 28 k-points, 5 steps) on 16 vCPUs (AMD EPYC), summing to 3.2 min.", "r²SCAN single point, 7 runs: from 13 s (5 atoms, 14×14×14 k-mesh) to 85 s (40 atoms, 60 k-points, cell with vacuum) on 16 vCPUs, summing to 4.3 min.", "r²SCAN single point, 2 runs (5 atoms): 44 s (1,800 k-points) and 90 s (2,240 k-points) on 4 vCPUs (AMD EPYC).", "Together these used 2.9 vCPU-hours.", "These runs were for 5 cuts of its faces together."]}}